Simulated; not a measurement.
{"formula": "Cs2CaVCl6", "space_group": "Fm-3m", "property": "relaxed structure and formation energy", "method": {"name": "r²SCAN+U+rVV10 (U = 1 eV on V)", "program": "dft", "known_error": "On oxides and halides with a U in our tests, it missed measured formation enthalpies by 0.03 eV per atom and volumes by 2% on average. Its competing phases and elements may have used any of our builds. Put on one zero, their energies agreed within 0.13 meV per atom in nine of ten, but about one magnetic run in fifty ended in another state."}, "notes": ["A learned potential took the relaxation's first steps, and DFT finished it. No distortion of lower symmetry was looked for, except any that an order of spins or orbitals brings, so the crystal may be unstable against one.", "The hull is built from a list of measured and predicted phases of these elements, in the same method. Most of those were relaxed by a learned potential and then loosely by DFT, which in a few left the potential's cell as it was.", "The energies of the metals with a U, and of O₂, F₂ and Cl₂, each have a shift that is fitted to measured formation enthalpies.", "The formation energy is relative to bcc Cs, fcc Ca, V's fitted energy and Cl₂'s fitted energy.", "Our list of phases has no other structure of this formula, so none was compared.", "Its gap is called direct or indirect in the zone of the magnetic cell, which is twice as large as the crystal's primitive cell and folds its bands.", "In our tests on five chlorides and bromides, the gap in r²SCAN with a U was up to 1.5 eV too narrow.", "r²SCAN+U+rVV10 can choose the wrong magnetic order, or give one to a crystal that really has none."], "values": {"formation_energy_eV_per_atom": -2.288, "energy_above_hull_meV_per_atom": 14, "band_gap_eV": 3.18, "gap_is_direct": true, "least_direct_gap_eV": 3.18, "density_g_per_cm3": 3.39, "volume_Å3_per_atom": 27.94, "magnetic_order": "antiferromagnetic", "kind_of_order_is_decided_in_this_method": true, "net_moment_μB_per_formula_unit": 0.0, "dimensions_of_bonding": 3, "is_polar": false, "nearest_neighbours_Å": {"V–Cl": 2.5, "Ca–Cl": 2.69, "Cs–Cl": 3.67}, "neighbours": {"Cs": "12 Cl at 3.67 Å [CsCl₁₂ cuboctahedron]", "Ca": "6 Cl at 2.69 Å [CaCl₆ octahedron]", "V": "6 Cl at 2.50 Å [VCl₆ octahedron]", "Cl": "1 V at 2.50 Å, 1 Ca at 2.69 Å and 4 Cs at 3.67 Å"}, "lowest_mixture_of_other_formulas": [{"formula": "CsCaCl3", "space_group": "Pm-3m", "share_of_atoms": 0.5, "formation_energy_eV_per_atom": -2.624, "structure_is_from": "the Materials Project"}, {"formula": "CsVCl3", "space_group": "P6_3/mmc", "share_of_atoms": 0.5, "formation_energy_eV_per_atom": -1.98, "structure_is_from": "the Materials Project"}], "energy_above_that_mixture_meV_per_atom": 14}, "structure": {"cell": {"a": 10.377}, "sites": [["Cs", "8c", 0.25, 0.25, 0.25], ["Ca", "4a", 0, 0, 0], ["V", "4b", 0.5, 0.5, 0.5], ["Cl", "24e", 0.2592, 0, 0]], "relaxed_in": "r²SCAN+U+rVV10 (U = 1 eV on V)", "before_relaxation": {"source": "a calculated one from the Alexandria database", "space_group": "Fm-3m", "cell": {"a": 10.514}, "sites": [["Cs", "8c", 0.25, 0.25, 0.25], ["Ca", "4a", 0, 0, 0], ["V", "4b", 0.5, 0.5, 0.5], ["Cl", "24e", 0.2609, 0, 0]]}}, "notes_on_the_results": {"notes": ["Through its 6 Cl, Ca shares corners with 6 V. Through its 6 Cl, V shares corners with 6 Ca. That count leaves out Cs.", "The spins lie 7.3 Å or more apart and hardly couple, so they would be paramagnetic at all but the lowest temperatures.", "Occupations of the d shells' natural orbitals, out of 1 for each spin, with U = 1 eV on V: V, majority 0.99 × 3, 0.15 × 2 and minority 0.12 × 2, 0.04 × 2, 0.03."]}, "run_times": {"relaxation_and_ground_state": ["The learned potential PET-OMat, first guess at the structure, which DFT may not use (10 atoms): 6 s on 4 vCPUs (AMD EPYC).", "r²SCAN+U+rVV10 single point, 7 runs (spin-polarised): from 11 s (10 atoms, 3×3×3 k-mesh) to 34 s (20 atoms, 16 k-points, light settings) on 4 vCPUs (Intel Xeon), summing to 2.6 min.", "r²SCAN+U+rVV10 single point (20 atoms, 108 k-points, spin-polarised): 19 s on 16 vCPUs (Intel Xeon).", "r²SCAN+U+rVV10 relaxation (10 atoms, 3×3×3 k-mesh, spin-polarised, 4 steps): 20 s on 4 vCPUs (Intel Xeon).", "r²SCAN+U+rVV10 single point (10 atoms, 3×3×3 k-mesh, light settings): 15 s on 4 vCPUs (Intel Xeon).", "r²SCAN+U+rVV10 single point with band energies, 2 runs (20 atoms, 108 k-points, spin-polarised): 22 s (bands at 10 k-points) and 33 s (bands at 29 k-points) on 16 vCPUs (Intel Xeon).", "Together these used 33 vCPU-minutes."]}}